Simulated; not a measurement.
{"series": "Guests put into the same voids of amorphous MoN, in which only the guest changes", "guest": "B", "host": "amorphous MoN", "what": "One extra B atom, put in turn into each cell's roomiest void and the roomiest that lies 4.5 Å or more from that, and the lowest way that was found out of the place in which it comes to rest. That can be the site of a host atom, which it has pushed away. These are single hops, often uphill or with neighbours moving too, and not a path across the film.", "method": "Plane-wave PAW DFT in our DFT code, in neutral cells at the host's own lattice, with a Gaussian smearing of 0.1 eV and no vibrational terms. r²SCAN relaxed the atoms to about 0.025 eV/Å, and ran climbing-image elastic bands to 0.06, at the one k-point (¼, ¼, ¼) and without the program's default test that a top has only one unstable direction. Its energies are single points with a search for lower electronic states, on a shifted 2×2×2 mesh, with a smooth cutoff centred on 510 eV, and are extrapolated to no smearing. PBEsol and RPBE have the same structures, scaled to the host's volume in that functional, with no relaxation or search of their own, so a very low barrier can come out negative. They start from r²SCAN's state, or for a foreign guest from V to Ni afresh, with a moment on it.", "search": "The learned potential PET-MAD-S 1.6 let the guest fall, up to six times, to any lower state that it found within 2 Å or behind a barrier under 0.3 eV. It then pulled it in up to 16 directions until it rested in a well 2 Å or more away, and relaxed up to six of those paths. r²SCAN ran up to four of the lowest. From r²SCAN's start, another learned potential then made bands to up to 32 points around the guest, and r²SCAN ran up to three of the lowest. Where r²SCAN met a lower start, both searches proposed again from there, for up to six rounds in all. r²SCAN's lowest band from the last start that moves the guest 1.8 Å or more is given, with any that ends in a well preferred.", "definitions": "The solution energy is the cell's with the guest, less the host's and that of an atom of the guest's element. Where the host relaxed to a lower state once the guest was taken out, that state is the reference (host_settled_by_eV). The barrier is the path's top over its start, and the top over the element is the sum of those two. Any settling of the glass along the path counts in its top and end. Where the guest's resting place includes the chief moves of a still lower state, which the same cell reached once a guest was taken out in another run, that one is the reference (host_settled_in_another_run_by_eV). An element's reference is its crystal, relaxed in each functional: α-rhombohedral B. A rate is (kT/h) exp(−barrier/kT), with that prefactor assumed, for a guest that is already at the start. It ignores the hop back, and so is no rate of diffusion. Neighbours lie within 0.45 Å of the sum of the two covalent radii. Charges and volumes are Bader's, and are null where the program warned of unstable basins at or beside the guest, and for Be, whose charges proved erratic. Moments are Hirshfeld's, and in a host that is otherwise no magnet a small one on the cell alone may be an artefact. atoms_near lists those within 3.6 Å of the guest, by their x, y and z from it in Å. band is at the one k-point, and gives each image's distance of the guest from its start in Å, and its energy in eV. Of the other bands, an unfinished one was usually stopped as too high, so its top is no saddle, and one to no well ends under 0.05 eV below its top. band's_warnings are the program's own codes. estimated_change_at_a_relaxed_volume_eV comes from the pressures and the bulk modulus, and isn't included in any value.", "lab_check": "This missed its check. It rests on three loose measurements of Cu's activation energy, with a mark of 25% on average. The last probably includes the energy of solution, and our mean top over the element is 58% under it. We found no value that we could use for amorphous Ta–N, Ta–Si–N, Ti–Si–N, W–N or a carbide. In 32 scored cases in metallic glasses the same barrier was on average 53% off, and too low in all. So these single hops' barriers and rates shouldn't be taken for those of long-range diffusion. No solution energy was checked.", "known_errors": "Sites differ, so in nitrides and carbides a case's mean solution energy has a standard error of about 0.24 eV (34% of its typical size), and its mean barrier one of 0.23 eV (18%). In other hosts those are 0.16 eV (26%) and 0.18 eV (16%). A missed path leaves a barrier too high, and a missed site leaves a solution energy too high and usually its barrier too low. A settling of the glass that no run exposed counts as binding, and leaves a solution energy too low. The later rounds of the search lowered the first round's top by over 0.1 eV in 161 of 791 voids. In 5% of hops the motion across the top is chiefly the host's, so the barrier of the guest's own step may differ. In 15 cases, a search twice as hard from another seed moved 90 solution energies by a mean of 0.24 eV (31% of their mean size): 22 down and 14 up by over 0.1 eV, and at worst by 2.0. It moved 88 barriers by a mean of 0.29 eV (22% of their mean size): 22 down and 24 up by over 0.1 eV, and at worst by 2.5. It moved those 15 cases' mean barriers by a mean of 0.16 eV (12% of their mean size). Going from the one k-point to the mesh moved 1309 barriers of voids and vacancies by a mean of 0.05 eV (5% of their mean size), and a 3×3×3 mesh then moved 16 voids' barriers by a mean of 0.02 eV (1% of their mean size). VASP's r²SCAN, on the same structures, differed from 23 barriers by a mean of 0.005 eV (0.5% of their mean size). The test of a top's order left 13 voids' barriers unchanged, 12 of them in metallic glasses. Three more, in trial cells of nitrides, gave no comparison, as the repeat found a lower start. No larger cell was tried.", "the_host": {"cells": "3 periodic cells with no surface, chosen from four or five for a low energy and no strong Bragg peak, though so small a cell can be partly ordered or demixed. Learned potentials quenched them from the melt (NEP89, under 1 GPa, at about 400 K/ps; PET-MAD-S 1.6 at about 200 K/ps), with springs to keep hot anions from pairing. The learned PET-MAD-S 1.6 annealed each briefly and kept whichever of 430 or more local disturbances, swaps of unlike atoms among them, lowered it, and r²SCAN relaxed it to about zero stress. Such a glass can still settle further, and a deposited film can be more porous, less pure or crystalline.", "atoms_in_a_cell": {"Mo": 56, "N": 56}, "in_r²SCAN_without_spin": {"density_g_cm3": 7.95, "one_cell's_rough_bulk_modulus_GPa": 240, "states_at_the_Fermi_level_per_eV_and_atom": 0.39, "mean_Bader_charges_e": {"Mo": 1.4, "N": -1.4}}}, "over_the_voids": {"barrier_eV": {"count": 5, "mean": {"r²SCAN": 1.17, "PBEsol": 1.04, "RPBE": 1.02}, "r²SCAN's_range": [0.57, 1.61], "r²SCAN's_standard_error": 0.18, "methods'_agreement_beyond_0.05_eV": {"on_each_member's_sign": {"agree": 5, "disagree": 0}, "on_each_pair's_order": {"agree": 8, "disagree": 1, "too_close_to_tell": 1}}}, "top_over_the_element_eV": {"count": 5, "mean": {"r²SCAN": 0.83, "PBEsol": 0.6, "RPBE": 0.84}, "r²SCAN's_range": [-0.08, 1.39], "r²SCAN's_standard_error": 0.26, "methods'_agreement_beyond_0.05_eV": {"on_each_member's_sign": {"agree": 4, "disagree": 0, "too_close_to_tell": 1}, "on_each_pair's_order": {"agree": 9, "disagree": 0, "too_close_to_tell": 1}}}}, "voids": [{"cell": 1, "solution_energy_eV": {"r²SCAN": -0.15, "PBEsol": -0.17, "RPBE": 0.08}, "barrier_eV": {"r²SCAN": 1.1, "PBEsol": 0.93, "RPBE": 1.03}, "top_over_the_element_eV": {"r²SCAN": 0.95, "PBEsol": 0.76, "RPBE": 1.1}, "end_over_start_eV": {"r²SCAN": 0.94, "PBEsol": 0.76, "RPBE": 0.84}, "log10_of_the_hop's_rate_per_s": {"100 °C": {"r²SCAN": -2.0, "PBEsol": 0.4, "RPBE": -1.0, "spread": 2.4}, "400 °C": {"r²SCAN": 4.9, "PBEsol": 6.2, "RPBE": 5.5, "spread": 1.3}}, "in_r²SCAN": {"start's_distance_from_the_void_Å": 1.0, "at_the_start": {"neighbours": {"Mo": {"count": 3, "shortest_Å": 2.45, "mean_Å": 2.46}, "N": {"count": 3, "shortest_Å": 1.45, "mean_Å": 1.46}}, "charge_e": 2.19, "volume_Å³": 2.0, "moment_μB": 0.0, "atoms_near": "N -1.07 0.54 -0.80; N -0.30 -0.19 1.42; N 0.84 -1.00 -0.67; Mo -2.38 -0.30 0.52; Mo -1.27 -1.35 -1.62; Mo 0.23 -2.23 1.04; N 0.80 2.49 0.50; N 2.55 0.52 1.34; Mo 2.46 1.65 -0.36; N -2.27 1.80 1.15; Mo 1.12 0.23 2.93; Mo -2.29 2.18 -0.85; Mo -1.63 0.76 2.86; Mo 0.62 3.13 -1.40; Mo 2.48 -2.36 -0.72; N -0.74 2.30 -2.54; N 1.95 1.83 -2.33; N -2.93 -1.96 -0.44; N -0.60 -0.60 -3.46"}, "host_atoms_displaced_over_1_Å_at_the_start": {}, "rise_in_the_cell's_pressure_on_insertion_GPa": -0.01, "estimated_change_at_a_relaxed_volume_eV": {"solution_energy": 0.0, "barrier": 0.0}, "at_the_top": {"neighbours": {"Mo": {"count": 4, "shortest_Å": 2.22, "mean_Å": 2.52}, "N": {"count": 2, "shortest_Å": 1.4, "mean_Å": 1.4}}, "charge_e": 1.94, "volume_Å³": 2.6, "moment_μB": 0.0, "atoms_near": "N 0.38 1.14 -0.72; N -0.67 -1.23 0.10; N -0.40 0.85 1.77; Mo 0.78 -1.09 1.77; N 2.22 -0.76 0.12; Mo -1.22 2.13 0.31; Mo -1.99 -0.48 1.68; Mo 2.21 0.37 -1.59; N -2.74 0.55 -0.08; Mo -2.68 -1.54 -0.69; Mo 1.80 2.64 -0.15; Mo 0.39 1.84 -2.67; N 0.48 -2.41 -2.18; Mo -0.08 -3.27 -0.32; N -2.22 -0.88 -2.49; Mo -2.64 1.02 -2.07; N 2.23 -0.01 2.79; Mo 3.34 0.60 1.13"}, "moving_most_across_the_top": "the guest", "at_the_end": {"neighbours": {"Mo": {"count": 3, "shortest_Å": 2.24, "mean_Å": 2.33}, "N": {"count": 3, "shortest_Å": 1.44, "mean_Å": 1.49}}, "charge_e": 2.06, "volume_Å³": 2.1, "moment_μB": 0.0}, "jump_Å": 2.05, "neighbours_left_behind": 5, "other_atoms_that_moved_over_1_Å": [], "band": [[0.0, 0.0], [0.3, 0.56], [0.4, 0.67], [0.3, 0.86], [0.4, 0.21], [0.6, 0.5], [0.9, 0.79], [1.3, 0.76], [1.5, 0.52], [1.8], [2.0, 1.1]], "other_bands'_tops_eV": ["1.74", "1.61 (unfinished)", "1.74 (unfinished)", "1.74 (unfinished)", "1.83 (unfinished)", "2.70 (unfinished)"], "moved_with_spin": false, "rise_in_the_cell's_pressure_from_start_to_top_GPa": -0.12}}, {"cell": 1, "solution_energy_eV": {"r²SCAN": 0.08, "PBEsol": -0.11, "RPBE": 0.25}, "barrier_eV": {"r²SCAN": 0.57, "PBEsol": 0.47, "RPBE": 0.4}, "top_over_the_element_eV": {"r²SCAN": 0.65, "PBEsol": 0.36, "RPBE": 0.65}, "end_over_start_eV": {"r²SCAN": -0.32, "PBEsol": -0.18, "RPBE": -0.44}, "log10_of_the_hop's_rate_per_s": {"100 °C": {"r²SCAN": 5.2, "PBEsol": 6.5, "RPBE": 7.6, "spread": 2.4}, "400 °C": {"r²SCAN": 8.9, "PBEsol": 9.6, "RPBE": 10.2, "spread": 1.3}}, "in_r²SCAN": {"start's_distance_from_the_void_Å": 1.9, "at_the_start": {"neighbours": {"Mo": {"count": 3, "shortest_Å": 2.41, "mean_Å": 2.48}, "N": {"count": 3, "shortest_Å": 1.54, "mean_Å": 1.55}}, "charge_e": 1.76, "volume_Å³": 3.5, "moment_μB": 0.0, "atoms_near": "N -1.10 0.89 -0.61; N 0.21 -0.28 1.52; N 1.46 -0.06 -0.53; Mo 0.80 -1.92 -1.21; Mo 1.81 1.02 1.32; Mo -1.09 -2.06 1.05; N 0.14 -0.43 -2.68; Mo -2.48 1.25 0.76; N -2.57 -0.60 1.24; Mo -0.78 1.26 -2.68; Mo 1.92 0.51 -2.48; Mo 1.55 -2.12 1.79; N -1.01 -3.01 -0.71; N 2.08 2.54 -0.03; N -1.41 1.74 2.55; Mo -0.09 0.56 3.39"}, "host_atoms_displaced_over_1_Å_at_the_start": {}, "rise_in_the_cell's_pressure_on_insertion_GPa": -0.13, "estimated_change_at_a_relaxed_volume_eV": {"solution_energy": 0.0, "barrier": 0.0}, "at_the_top": {"neighbours": {"Mo": {"count": 3, "shortest_Å": 2.21, "mean_Å": 2.45}, "N": {"count": 2, "shortest_Å": 1.47, "mean_Å": 1.5}}, "charge_e": 1.35, "volume_Å³": 5.4, "moment_μB": 0.0, "atoms_near": "N 1.06 0.51 0.88; N -1.41 -0.22 0.57; N -0.63 1.38 -1.47; Mo -0.30 -2.18 0.22; Mo -1.64 1.73 0.07; Mo 2.38 -1.07 0.84; N 2.78 0.02 -0.97; N -0.55 2.15 1.96; Mo 1.77 -1.49 -1.90; N 0.94 -2.20 1.85; Mo 0.83 0.99 2.86; N -0.55 -0.34 3.11; N 0.04 -2.72 -1.76; Mo 2.78 1.55 0.63; N -2.61 -1.14 -1.78; N 1.09 -0.04 -3.20; Mo -2.25 -1.08 2.34; Mo -3.45 -0.32 -0.15; Mo -2.43 0.70 -2.52"}, "moving_most_across_the_top": "the guest", "at_the_end": {"neighbours": {"Mo": {"count": 2, "shortest_Å": 2.26, "mean_Å": 2.31}, "N": {"count": 3, "shortest_Å": 1.44, "mean_Å": 1.47}}, "charge_e": 2.17, "volume_Å³": 1.9, "moment_μB": 0.0}, "jump_Å": 2.22, "neighbours_left_behind": 5, "other_atoms_that_moved_over_1_Å": [], "band": [[0.0, 0.0], [0.5, 0.36], [0.9, 0.23], [1.2], [1.4, 0.29], [1.6, 0.3], [2.2]], "other_bands'_tops_eV": ["0.96", "1.08", "1.48", "1.30 (unfinished)", "1.50 (unfinished)"], "moved_with_spin": false, "rise_in_the_cell's_pressure_from_start_to_top_GPa": 0.55}}, {"cell": 2, "solution_energy_eV": {"r²SCAN": -1.2, "PBEsol": -1.38, "RPBE": -1.04}, "barrier_eV": {"r²SCAN": 1.12, "PBEsol": 0.92}, "top_over_the_element_eV": {"r²SCAN": -0.08, "PBEsol": -0.46, "RPBE": -0.05}, "end_over_start_eV": {"r²SCAN": 1.07, "PBEsol": 0.98, "RPBE": 1.0}, "log10_of_the_hop's_rate_per_s": {"100 °C": {"r²SCAN": -2.2, "PBEsol": 0.5, "RPBE": -0.5, "spread": 2.7}, "400 °C": {"r²SCAN": 4.8, "PBEsol": 6.3, "RPBE": 5.7, "spread": 1.5}}, "in_r²SCAN": {"start's_distance_from_the_void_Å": 3.2, "at_the_start": {"neighbours": {"Mo": {"count": 6, "shortest_Å": 2.3, "mean_Å": 2.47}, "N": {"count": 2, "shortest_Å": 1.46, "mean_Å": 1.48}}, "volume_Å³": 5.6, "moment_μB": 0.0, "cell's_moment_μB": 0.5, "atoms_near": "N -1.22 -0.21 0.77; N 1.02 -1.09 0.10; Mo -1.98 0.39 -1.09; Mo 0.67 -1.02 -2.07; Mo -1.12 1.69 1.40; Mo 1.97 0.23 1.48; Mo 0.68 2.25 -1.03; Mo -0.23 -1.99 1.67; N 1.67 0.72 -1.94; N 2.36 1.84 0.36; N 0.66 -0.41 3.03; N -1.27 -2.94 0.29; N 0.09 3.17 0.75; Mo -1.87 -2.46 -1.64; Mo 2.82 -2.06 0.51"}, "host_atoms_displaced_over_1_Å_at_the_start": {}, "rise_in_the_cell's_pressure_on_insertion_GPa": 0.32, "estimated_change_at_a_relaxed_volume_eV": {"solution_energy": 0.0, "barrier": 0.0}, "at_the_top": {"neighbours": {"Mo": {"count": 4, "shortest_Å": 2.26, "mean_Å": 2.36}, "N": {"count": 2, "shortest_Å": 1.43, "mean_Å": 1.49}}, "charge_e": 1.27, "volume_Å³": 4.4, "moment_μB": 0.0, "cell's_moment_μB": 0.2, "atoms_near": "N -0.57 1.05 0.78; N -0.13 -1.51 0.28; N 2.11 0.08 0.15; Mo -0.82 -1.24 -1.70; Mo 1.14 -0.79 1.79; Mo -1.09 1.66 -1.17; Mo 1.68 0.20 -1.99; N 1.09 -1.93 -1.90; N -0.56 -0.82 2.83; N -1.86 0.36 -2.59; Mo -0.15 2.92 1.33; Mo 1.40 -2.99 -0.09; N -2.94 1.50 -0.17; N -2.57 -1.90 -0.87; Mo -1.51 -3.24 0.33; N 1.75 0.82 3.04"}, "moving_most_across_the_top": "the guest", "at_the_end": {"neighbours": {"Mo": {"count": 3, "shortest_Å": 2.2, "mean_Å": 2.29}, "N": {"count": 2, "shortest_Å": 1.37, "mean_Å": 1.41}}, "charge_e": 1.47, "volume_Å³": 4.3, "moment_μB": 0.0, "cell's_moment_μB": 0.4}, "jump_Å": 2.03, "neighbours_left_behind": 5, "other_atoms_that_moved_over_1_Å": [], "band": [[0.0, 0.0], [0.2, 0.12], [0.8, 0.55], [1.2, 0.82], [1.3, 0.82], [1.6], [2.0, 0.9]], "other_bands'_tops_eV": ["0.99", "2.25 (unfinished)", "2.34 (unfinished)"], "moved_with_spin": false, "rise_in_the_cell's_pressure_from_start_to_top_GPa": 0.01}}, {"cell": 2, "no_barrier": "The guest was still finding lower places when its search ended. That sets no bound on its barrier.", "in_r²SCAN": {"start's_distance_from_the_void_Å": 0.8, "at_the_start": {"neighbours": {"Mo": {"count": 6, "shortest_Å": 2.34, "mean_Å": 2.53}, "N": {"count": 2, "shortest_Å": 1.5, "mean_Å": 1.51}}, "charge_e": 1.04, "volume_Å³": 5.4, "moment_μB": 0.0, "cell's_moment_μB": 1.1}, "host_atoms_displaced_over_1_Å_at_the_start": {"Mo": 1, "N": 2}}}, {"cell": 3, "solution_energy_eV": {"r²SCAN": -0.22, "PBEsol": -0.11, "RPBE": -0.06}, "barrier_eV": {"r²SCAN": 1.61, "PBEsol": 1.28, "RPBE": 1.32}, "top_over_the_element_eV": {"r²SCAN": 1.39, "PBEsol": 1.18, "RPBE": 1.26}, "end_over_start_eV": {"r²SCAN": 1.01, "PBEsol": 0.92, "RPBE": 0.74}, "log10_of_the_hop's_rate_per_s": {"100 °C": {"r²SCAN": -8.9, "PBEsol": -4.5, "RPBE": -5.0, "spread": 4.4}, "400 °C": {"r²SCAN": 1.1, "PBEsol": 3.5, "RPBE": 3.2, "spread": 2.4}}, "in_r²SCAN": {"start's_distance_from_the_void_Å": 1.1, "at_the_start": {"neighbours": {"Mo": {"count": 3, "shortest_Å": 2.39, "mean_Å": 2.57}, "N": {"count": 3, "shortest_Å": 1.46, "mean_Å": 1.48}}, "charge_e": 2.14, "volume_Å³": 2.1, "moment_μB": 0.0, "atoms_near": "N 0.85 -0.97 -0.67; N -1.45 -0.13 0.24; N 0.85 1.14 0.50; Mo 2.11 -0.56 0.97; Mo -0.88 -1.62 1.68; N 0.62 0.79 -2.60; Mo 0.43 2.43 -1.35; N -1.57 2.38 -0.69; Mo 1.05 1.27 2.52; Mo 2.37 -0.28 -1.89; Mo -2.54 -1.44 -1.05; N -0.84 -3.01 0.23; N -1.07 -1.64 -2.55; Mo -2.40 0.88 2.05; Mo 0.47 -2.79 -1.68; N -0.68 0.62 3.22; Mo -3.12 1.13 -0.48; N 1.98 -2.53 1.16; Mo 2.58 2.36 0.19"}, "host_atoms_displaced_over_1_Å_at_the_start": {"Mo": 1, "N": 1}, "rise_in_the_cell's_pressure_on_insertion_GPa": 1.44, "estimated_change_at_a_relaxed_volume_eV": {"solution_energy": -0.04, "barrier": 0.01}, "at_the_top": {"neighbours": {"Mo": {"count": 4, "shortest_Å": 2.23, "mean_Å": 2.49}, "N": {"count": 2, "shortest_Å": 1.45, "mean_Å": 1.49}}, "charge_e": 1.32, "volume_Å³": 4.7, "moment_μB": 0.0, "atoms_near": "N -0.79 0.60 -1.06; N 1.45 -0.43 -0.19; Mo 1.15 -0.38 1.87; N -1.27 -1.95 -0.23; Mo -1.80 -0.81 1.52; Mo 1.22 0.76 -2.09; Mo -1.78 2.01 0.28; N 1.74 2.24 -0.59; Mo -2.62 -0.58 -1.13; Mo 0.90 2.48 1.50; N -0.37 -0.91 2.99; Mo -0.77 1.12 2.95; Mo 3.23 0.77 -0.40; Mo 2.59 -2.14 0.38; N 2.35 1.11 2.41; N 1.25 -0.94 -3.23"}, "moving_most_across_the_top": "the guest", "at_the_end": {"neighbours": {"Mo": {"count": 5, "shortest_Å": 2.13, "mean_Å": 2.32}, "N": {"count": 1, "shortest_Å": 1.49, "mean_Å": 1.49}}, "charge_e": 0.19, "volume_Å³": 6.9, "moment_μB": 0.0}, "jump_Å": 2.64, "neighbours_left_behind": 6, "other_atoms_that_moved_over_1_Å": [], "band": [[0.0, 0.0], [0.1, 0.09], [0.3, 0.94], [0.8, 0.64], [1.0, 1.1], [1.3, 0.4], [1.3, 0.58], [1.3, 0.73], [1.8, 1.67], [2.4, 1.31], [2.6, 1.12]], "other_bands'_tops_eV": ["1.67", "2.02", "1.52 (to no well)", "2.02 (unfinished)", "2.67 (unfinished)"], "moved_with_spin": false, "rise_in_the_cell's_pressure_from_start_to_top_GPa": -0.25}}, {"cell": 3, "solution_energy_eV": {"r²SCAN": -0.22, "PBEsol": -0.46, "RPBE": -0.14}, "barrier_eV": {"r²SCAN": 1.46, "PBEsol": 1.62, "RPBE": 1.34}, "top_over_the_element_eV": {"r²SCAN": 1.25, "PBEsol": 1.16, "RPBE": 1.21}, "end_over_start_eV": {"r²SCAN": 0.9, "PBEsol": 0.97, "RPBE": 0.67}, "log10_of_the_hop's_rate_per_s": {"100 °C": {"r²SCAN": -6.9, "PBEsol": -9.0, "RPBE": -5.3, "spread": 3.7}, "400 °C": {"r²SCAN": 2.2, "PBEsol": 1.0, "RPBE": 3.1, "spread": 2.1}}, "in_r²SCAN": {"start's_distance_from_the_void_Å": 2.7, "at_the_start": {"neighbours": {"Mo": {"count": 2, "shortest_Å": 2.48, "mean_Å": 2.54}, "N": {"count": 3, "shortest_Å": 1.48, "mean_Å": 1.5}}, "charge_e": 2.04, "volume_Å³": 2.5, "moment_μB": 0.0, "atoms_near": "N -1.07 0.37 -0.96; N 0.00 0.77 1.28; N 1.27 -0.62 -0.57; Mo 0.53 -2.41 0.23; Mo -0.62 -0.96 2.33; N 1.11 2.20 -1.26; Mo -1.88 2.21 -0.56; Mo 2.67 1.16 -0.60; Mo 0.59 2.88 0.69; Mo 1.37 -0.98 -2.64; Mo -0.84 0.70 -2.94; N -2.30 -1.70 1.51; N 2.90 0.67 1.35; Mo -1.39 -1.94 -2.26; Mo 1.56 1.13 2.74; Mo -1.15 1.67 2.76; N 0.40 -2.76 2.24"}, "host_atoms_displaced_over_1_Å_at_the_start": {"Mo": 1}, "rise_in_the_cell's_pressure_on_insertion_GPa": 0.23, "estimated_change_at_a_relaxed_volume_eV": {"solution_energy": 0.0, "barrier": -0.06}, "at_the_top": {"neighbours": {"Mo": {"count": 3, "shortest_Å": 2.23, "mean_Å": 2.45}, "N": {"count": 2, "shortest_Å": 1.42, "mean_Å": 1.42}}, "charge_e": 1.8, "volume_Å³": 3.0, "moment_μB": 0.0, "atoms_near": "N -0.97 -0.88 -0.54; N 1.23 0.71 -0.05; N -0.18 -0.34 2.13; Mo -1.98 1.00 0.15; Mo 0.40 1.73 1.61; N 1.54 -2.14 0.19; Mo -0.31 2.44 -1.23; Mo -1.22 -0.08 -2.56; Mo 2.90 -0.67 0.04; Mo 1.58 -1.96 -1.94; N -1.59 1.87 2.02; N 0.56 -0.76 -3.21; Mo 2.32 2.57 -0.21; N 2.76 -0.51 2.12; Mo -3.29 -0.78 -1.11"}, "moving_most_across_the_top": "the guest", "at_the_end": {"neighbours": {"Mo": {"count": 6, "shortest_Å": 2.18, "mean_Å": 2.42}, "N": {"count": 1, "shortest_Å": 1.43, "mean_Å": 1.43}}, "charge_e": 0.16, "volume_Å³": 7.5, "moment_μB": 0.0}, "jump_Å": 2.38, "neighbours_left_behind": 5, "other_atoms_that_moved_over_1_Å": ["N 1.1"], "band": [[0.0, 0.0], [0.1, 0.11], [0.8, 0.82], [0.8, 0.97], [1.0, 0.82], [1.4, 1.52], [1.9, 1.17], [1.9, 1.26], [2.0, 1.12], [2.3, 1.32], [2.4, 1.0]], "other_bands'_tops_eV": ["1.70", "2.92 (unfinished)"], "proposed_paths_that_gave_no_band": 1, "moved_with_spin": false, "rise_in_the_cell's_pressure_from_start_to_top_GPa": 1.48}}], "run_times": ["a search for paths on the learned potential PET-MAD-S 1.6 (113 atoms): 4,435 s on 16 vCPUs (Intel Xeon).", "r²SCAN relaxations and elastic bands in our DFT code, for a guest in a void, 18 runs (113 atoms): 20 to 137 s each on one H100.", "searches for saddles and their ends with a learned potential, and not DFT, 9 runs (113 atoms): 65 to 158 s each on one shared H100.", "a search for paths on the learned potential PET-MAD-S 1.6, 3 runs (113 atoms): 1,690 to 3,247 s each on 4 vCPUs (AMD EPYC, Intel Xeon).", "searches for lower electronic states, and single points in r²SCAN, PBEsol and RPBE, in our DFT code, 8 runs (112 to 113 atoms): 44 to 134 s each on one H100.", "r²SCAN relaxation of an element's crystal in our DFT code (12 atoms): 8 s on 8 vCPUs (AMD EPYC).", "PBEsol relaxation of an element's crystal in our DFT code (12 atoms): 7 s on 8 vCPUs (AMD EPYC).", "RPBE relaxation of an element's crystal in our DFT code (12 atoms): 7 s on 8 vCPUs (AMD EPYC).", "searches for lower electronic states, and single points in r²SCAN, PBEsol and RPBE, in our DFT code, 2 runs (112 atoms): 28 to 36 s each on one H200."]}